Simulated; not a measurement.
{"formula": "Tl2SnSeS", "space_group": "P2_1/m", "property": "band gap", "method": {"name": "HSE06, without phonons or spin–orbit coupling, but for the values that name the coupling", "program": "dft", "known_error": "In our tests on 27 semiconductors to which it gave under 1 eV, HSE06 missed the measured gap by 0.2 eV on average."}, "notes": ["The change that spin–orbit coupling makes to the gap is from HSE06 made self-consistent with it.", "In our tests on 16 gaps under 4 eV, HSE06 with the coupling was 0.2 eV narrower than measured on average, and it can be 1 eV narrower in an ionic crystal."], "values": {"band_gap_eV": 0.72, "gap_type": "direct", "valence_top_at": "Γ", "conduction_bottom_at": "Γ", "least_direct_gap_eV": 0.72, "band_gap_with_spin_orbit_eV": 0.63, "gap_type_with_spin_orbit": "indirect, but nearly direct", "least_direct_gap_with_spin_orbit_eV": 0.64}, "structure": {"cell": {"a": 8.767, "b": 4.162, "c": 8.914, "beta": 111.43}, "sites": [["Tl", "2e", 0.1083, 0.25, 0.3282], ["Tl", "2e", 0.2389, 0.25, 0.8519], ["Sn", "2e", 0.4934, 0.25, 0.3582], ["Se", "2e", 0.5874, 0.25, 0.8554], ["S", "2e", 0.796, 0.25, 0.426]], "relaxed_in": "r²SCAN+rVV10", "starting_structure": "a calculated one from the Alexandria database"}, "ground_state": {"method": "r²SCAN+rVV10", "program": "dft", "energy_above_hull_meV_per_atom": 14, "band_gap_eV": 0.58, "band_gap_with_spin_orbit_eV": 0.49, "magnetic_order": "none"}, "notes_on_the_results": {"notes": ["The coupling changes the ground state's gap by at most a third, and on average narrows its direct gaps by under a third of the least one, so the bands are taken not to be inverted by it."]}, "run_times": {"this_property": ["HSE06 single point with band energies, 3 runs (10 atoms): from 12 s (30 k-points, bands at 7 k-points) to 29 s (63 k-points, bands at 7 k-points) on 16 vCPUs, summing to 63 s.", "HSE06+SOC single point with band energies (10 atoms, 30 k-points, bands at 1 k-point): 2.7 min on 32 vCPUs (Intel Xeon).", "Together these used 1.7 vCPU-hours."]}}